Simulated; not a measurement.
{"film": "amorphous In–Zn oxide (In:Zn = 1:2)", "defect": "an oxygen vacancy", "method": "Plane-wave PAW DFT in VASP 6.6.1, with the potentials In_d, Ga_d_GW, Zn, O and H, at 450 eV, in a periodic amorphous cell of about 72 metal atoms, made self-consistent at the one k-point (¼, ¼, ¼). Each run begins with a rough one in PBEsol, which in a charged cell gives a BRMIX warning, as it starts from neutral atoms. Every run is a single point at a structure that r²SCAN relaxed in our DFT code, in a cell that a learned potential had quenched. A defect's structure is a minimum from a search about one site. It needn't be the lowest there, nor its charge the stable one. The cell has one defect for about 100 O, and a uniform background cancels any charge. Its O are matched to the perfect film's by the least movement, which also names any vacant site, and a distance from the defect is from the nearest of that site and its H. r²SCAN and LAK are meta-GGAs, and HSE06 is a screened hybrid. A quadrupole coupling, as NMR sees it, is C_Q = eQV_zz/h, where V_zz is the largest principal value in size of the electric field gradient at the nucleus, with the atoms at rest and no spin. η is that tensor's asymmetry, from 0 to 1, and near 1 the sign of C_Q means little. Q is 2.85783 for ²H, −25.58 for ¹⁷O, 772 for ¹¹⁵In, 107 for ⁷¹Ga and 122 for ⁶⁷Zn, in mb (Pyykkö, Mol. Phys. 116, 1328, 2018), the last good to 8%. The cores are frozen, so their polarisation is left out. The atoms described are any H, any hydroxyl's O, the nearest metal to any H on metal and, where electrons are trapped, the nearby metal or pair of metals whose spheres gain most s electrons in r²SCAN. Beside an H, those must also match the metals that hold the electrons in our DFT code. If that leaves no O or no metal, the most changed one is added, which is that within 4 Å whose 1s level the defect moves most, up or down. In, Ga and Zn count as bonded to O within 2.65, 2.35 and 2.5 Å, and to H within 2.45, 2.2 and 2.25, and H to O within 1.3.", "film's_making": "The film is modelled by 7 cubic, periodic and stoichiometric cells of 156 atoms, with no surface and no hydrogen of their own. A learned potential cooled each from a melt, at 10 K/ps from 1,900 to 700 K, at no pressure. 1 more of this film's cells was dropped for beginning to crystallise. r²SCAN relaxed the cells to zero pressure, though a cube keeps a shear stress of about 1 GPa, and aged them: it put a vacancy (neutral, and +2) or a proton at each O, or a hydride beside each metal atom, relaxed, undid that and relaxed again, and kept any form that was over 0.04 eV lower with no O–O or metal–metal bond. A wider search can still find lower ones. A sputtered or ALD film isn't made so, and its structure may differ.", "known_errors": "Against PySCF's r²SCAN with all electrons in 11 small molecules, the gradients at In, Ga and Zn were on average 10 to 12% too small with the usual potentials, and 2 to 4% with semicore ones, which free the next s and p shells. With either they were about 4% too small at O, and 3% too large at H. In four cells of amorphous InGaZnO₄, semicore potentials raised In's by 10%, Ga's by 9% and Zn's by 4%. No value here is corrected for that. In five defects' cells with the usual potentials, a cutoff of 600 eV or four k-points moved an element's in r²SCAN by under 1% on average. No larger cell was tried, and no second code has repeated a film.", "lab_check": "Against seven measured couplings of Zn, Ga and O in crystalline oxides and hydroxides, r²SCAN's median miss was 20%, which misses our bar of 15%, LAK's 20% and HSE06's 18%. r²SCAN's were 20 to 26% too small at three Ga, 43% at the one Zn, and up to 17% too large at three O. With semicore potentials, which we tried afterwards, its median miss was 18%. We found none at In or H, or in a film.", "series": "Quadrupole couplings: oxygen vacancies in amorphous In–Zn oxide (In:Zn = 1:2)", "cell": {"name": "cell 5, site 127", "atoms_with_no_defect": "In24 Zn48 O84", "side_Å": 12.48, "film's_density_g/cm³": 6.17}, "charge": "0", "metals_about_the_vacant_site_in_the_perfect_film": "Zn4", "atoms_within_4_Å_of_the_defect_or_described_below,_by_their_numbers_in_this_cell,_xyz_in_Å": "the vacant site: 0.00 0.00 0.00; Zn 34: -0.62 -0.39 1.38; Zn 28: -1.04 0.71 -1.11; Zn 69: 1.04 1.44 0.02; Zn 67: 0.27 -1.86 -1.45; O 129: -1.38 -1.00 -2.05; O 97: -0.60 1.29 2.50; O 91: 2.15 -1.23 -1.51; O 110: 0.15 -2.07 2.27; O 102: -2.51 1.83 -0.48; O 143: 0.04 3.13 0.35; O 151: 2.32 1.56 1.58; O 123: 2.26 1.80 -1.52; O 94: -0.65 1.62 -2.93; Zn 61: 3.12 -0.20 1.41; O 106: -2.54 -1.24 2.06; O 93: 0.68 -3.46 -0.35; In 10: -1.80 2.80 1.52; Zn 57: 1.05 2.34 2.90; Zn 66: 3.58 0.30 -1.48; O 107: 2.98 -2.12 1.45", "about_this_form": ["In r²SCAN this form's highest filled level lies 0.3 to 0.7 eV under the conduction edge. "], "nuclei": [{"nucleus": "¹⁷O of atom 93", "is": "the most changed O within 4 Å", "neighbours_(and_how_many_O_each_metal_has)": "Zn at 1.92 Å (4 O), Zn at 1.97 Å (4 O), Zn at 1.99 Å (4 O), In at 2.22 Å (6 O)", "from_the_defect_Å": 3.55, "in_the_perfect_film": "Zn at 1.94 Å (4 O), Zn at 1.97 Å (4 O), Zn at 2.00 Å (4 O), In at 2.24 Å (6 O)", "moved_from_there_Å": 0.06, "in_the_perfect_film_in_r²SCAN": {"C_Q_MHz": -1.49, "η": 0.76}, "C_Q_MHz": {"r²SCAN": -1.41, "LAK": 1.37, "HSE06": -1.44}, "η": {"r²SCAN": 0.97, "LAK": 0.88, "HSE06": 0.99}}, {"nucleus": "⁶⁷Zn of atom 28", "is": "a metal with a share of the trapped electrons", "neighbours": "O at 1.95, 1.99 and 2.08 Å; nearest metal Zn at 2.48 Å", "from_the_defect_Å": 1.68, "in_the_perfect_film": "O at 1.90, 1.97, 1.99 and 2.05 Å; nearest metal Zn at 2.84 Å", "moved_from_there_Å": 0.32, "s_electrons_gained_in_r²SCAN": 0.05, "in_the_perfect_film_in_r²SCAN": {"C_Q_MHz": 26.2, "η": 0.42}, "C_Q_MHz": {"r²SCAN": -16.9, "LAK": 16.8, "HSE06": 17.1}, "η": {"r²SCAN": 0.87, "LAK": 0.97, "HSE06": 0.95}}, {"nucleus": "⁶⁷Zn of atom 69", "is": "a metal with a share of the trapped electrons", "neighbours": "O at 1.99, 2.00 and 2.02 Å; nearest metal Zn at 2.48 Å", "from_the_defect_Å": 1.78, "in_the_perfect_film": "O at 1.95, 1.96, 1.96 and 2.01 Å; nearest metal Zn at 2.86 Å", "moved_from_there_Å": 0.19, "s_electrons_gained_in_r²SCAN": 0.05, "in_the_perfect_film_in_r²SCAN": {"C_Q_MHz": 7.1, "η": 0.47}, "C_Q_MHz": {"r²SCAN": -6.2, "LAK": -5.9, "HSE06": -5.8}, "η": {"r²SCAN": 0.77, "LAK": 0.9, "HSE06": 0.93}}], "other_atoms_within_4_Å": {"columns": "the atom (and its neighbours), its distance from the defect in Å, C_Q in MHz in the perfect film in r²SCAN, the same here in r²SCAN, LAK and HSE06, and η here in r²SCAN", "rows": ["Zn 34 (3 O, was 4 O) 1.56 19.5 14.8 15.7 15.8 0.73", "Zn 67 (4 O) 2.38 16.7 -18.8 -19.2 -19.6 0.69", "O 129 (In2Zn2) 2.67 -1.57 -1.82 -1.67 -1.89 0.24", "O 97 (In2Zn2) 2.88 2.62 2.27 2.22 2.31 0.56", "O 91 (InZn3) 2.90 2.05 1.99 1.89 2.10 0.39", "O 110 (In2Zn2) 3.08 -2.18 -2.17 -2.01 -2.27 0.74", "O 102 (InZn3) 3.14 -1.28 -1.54 -1.47 -1.50 0.76", "O 143 (InZn3) 3.15 -1.87 1.41 -1.38 -1.54 0.98", "O 151 (Zn4) 3.21 2.08 2.61 2.38 2.70 0.79", "O 123 (In2Zn2) 3.27 -1.72 1.83 1.72 1.92 0.77", "O 94 (In3Zn) 3.41 -1.92 -1.75 -1.64 -1.90 0.78", "Zn 61 (4 O) 3.43 -24.0 -23.6 -23.9 -25.0 0.33", "O 106 (InZn3) 3.50 3.23 3.17 2.96 3.38 0.56", "In 10 (6 O) 3.66 234 -224 -222 -237 0.96", "Zn 57 (4 O) 3.88 17.4 17.7 18.2 18.2 0.09", "Zn 66 (4 O) 3.88 16.1 15.3 15.7 15.8 0.65", "O 107 (In3Zn) 3.93 -1.96 -1.92 -1.84 -2.00 0.81"]}, "run_times": ["r²SCAN ground state, with core levels and field gradients, in VASP, 2 runs (155 to 156 atoms): 365 to 573 s each on 16 vCPUs (AMD EPYC).", "LAK ground state, with core levels and field gradients, in VASP (155 atoms): 511 s on 16 vCPUs (Intel Xeon).", "HSE06 ground state, with core levels and field gradients, in VASP (155 atoms): 1,895 s on 16 vCPUs (Intel Xeon)."]}